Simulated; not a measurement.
{"formula": "Ca3YV4O12", "space_group": "Pm", "property": "magnetic ground state among collinear orders", "method": {"name": "r²SCAN+U (U = 1 eV on V)", "program": "dft", "known_error": "On oxides and halides with a U in our tests, it told rightly whether a magnet has a net moment or is an antiferromagnet in 158 of 184, missed measured ordered moments by 0.3 μB on average, and gave an order to 10 of 11 that really have none. Its competing phases and elements may have used one too. Put on one zero, their energies agreed within 0.13 meV per atom in nine of ten, but about one magnetic run in fifty ended in another state."}, "notes": ["The moments are spins alone, and a site's is that within a sphere whose radius is about 0.4 of its atom's shortest bond.", "A label such as V1 counts that element's sites, in the structure's order.", "A U can give moments to a compound with one d electron that really has none, as it does the metal SrVO₃, and VO₂, whose ions really pair."], "caution": "Some of these results are doubtful; see the notes after them.", "values": {"magnetic_order": "antiferromagnetic", "kind_of_order_is_decided_in_this_method": true, "net_moment_μB_per_formula_unit": 0.0, "site_moments_μB": {"V1": [0.92, -0.92], "V2": [0.99, -0.99], "O5": [0.04, -0.04], "O6": [0.05, -0.05], "O7": [0.03, -0.03]}, "list_of_orders": [{"order": "parallel spins", "energy_meV_per_magnetic_atom": 0}, {"order": "spins opposed in none of the V2–V2 pairs at 3.72 Å, none of the V1–V1 pairs at 3.73 Å, none of the V1–V2 pairs at 3.74 Å, all of the V1–V1 pairs at 3.80 Å, none of the V1–V2 pairs at 3.82 Å and none of the V1–V1 pairs at 5.44 Å", "energy_meV_per_magnetic_atom": 2.0}, {"order": "spins opposed in none of the V2–V2 pairs at 3.72 Å, none of the V1–V1 pairs at 3.73 Å, none of the V1–V2 pairs at 3.74 Å, none of the V1–V1 pairs at 3.80 Å, 2/3 of the V1–V2 pairs at 3.82 Å and none of the V1–V1 pairs at 5.44 Å", "energy_meV_per_magnetic_atom": 10.2}, {"order": "the ground state's order (spins opposed in all of the V2–V2 pairs at 3.72 Å, all of the V1–V1 pairs at 3.73 Å, none of the V1–V2 pairs at 3.74 Å, all of the V1–V1 pairs at 3.80 Å, none of the V1–V2 pairs at 3.82 Å and none of the V1–V1 pairs at 5.44 Å)", "energy_meV_per_magnetic_atom": 28}, {"order": "spins opposed in all of the V2–V2 pairs at 3.72 Å, all of the V1–V1 pairs at 3.73 Å, all of the V1–V2 pairs at 3.74 Å, all of the V1–V1 pairs at 3.80 Å, all of the V1–V2 pairs at 3.82 Å and none of the V1–V1 pairs at 5.44 Å", "energy_meV_per_magnetic_atom": 79}]}, "structure": {"cell": {"a": 5.288, "b": 7.635, "c": 5.374, "beta": 90.23}, "sites": [["Ca", "1a", 0, 0, 0], ["Ca", "1a", 0.485, 0, 0.497], ["Ca", "1b", 0.5034, 0.5, 0.5844], ["Y", "1b", 0.982, 0.5, 0.0937], ["V", "2c", 0.4904, 0.2476, 0.0382], ["V", "2c", 0.9955, 0.2477, 0.5413], ["O", "1a", 0.5699, 0, 0.0636], ["O", "1a", 0.9156, 0, 0.5639], ["O", "1b", 0.0715, 0.5, 0.5132], ["O", "1b", 0.4012, 0.5, 0.0203], ["O", "2c", 0.1939, 0.2146, 0.2545], ["O", "2c", 0.2948, 0.2109, 0.7566], ["O", "2c", 0.6998, 0.2949, 0.3189], ["O", "2c", 0.7973, 0.2959, 0.8299]], "relaxed_in": "r²SCAN+U (U = 1 eV on V)", "starting_structure": "a guess, made by putting other elements into another crystal's structure, and relaxing or resizing it with learned potentials"}, "ground_state": {"method": "r²SCAN+U", "program": "dft", "energy_above_hull_meV_per_atom": 1}, "notes_on_the_results": {"notes": ["By their coarse meshes of k-points, the list's energies can be several meV off.", "Spins are parallel out to 3.73 Å, and opposed in all of the V1–V1 pairs at 3.78 Å and in all of the V2–V2 pairs at 3.78 Å. The spins form alternating (010) layers, 3.9 Å apart. The pairs that O bridges at over 140° are V–O–V at 3.73 Å (154°), all parallel; V–O–V at 3.78 Å (150 to 156°), 1/4 opposed; and V–O–V at 3.85 Å (152 to 155°), all opposed.", "This is the lowest state found from 33 collinear starts. The list's distances and energies, per V, are from rougher runs with fewer k-points, on the structure relaxed from parallel spins. With the two compared states relaxed and with the full k-points, this state lies 6.7 meV per V below parallel spins. The list leaves out further states, from +10.6 up.", "This order ends lower than in the list, after a relaxation that strains the crystal by up to 1.4% and shifts atoms by up to 0.05 Å.", "The electrons with a U may settle in several states, and this is the lowest that a search found in this cell.", "The crystal comes out as a metal with its U, which suits insulators: a U favours moments, and an order of charges or orbitals that would open a gap can be missed."]}}